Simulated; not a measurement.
{"formula": "Nd3Cu3Sb4", "space_group": "I-43d", "property": "effective masses", "method": {"name": "r²SCAN without spin–orbit coupling or phonons, as the bare bands' conductivity masses, averaged over each edge's carriers at 300 K", "program": "Our DFT code and BoltzTraP2 26.3.1", "known_error": "We have no test with 4f electrons in the core, and in our tests against HSE06 with spin–orbit coupling, r²SCAN's mean masses were 8% off for the electrons of 12 semiconductors and 13% off for the holes of nine, which were mostly too light."}, "notes": ["The distance to the next band is the least at one k-point, among the states within 0.1 eV of the edge.", "Spin–orbit coupling on its heavy atoms can change the masses markedly.", "Real 4f levels, which are left out, can lie within the gap, and then take the place of a band edge.", "Spin–orbit coupling splits a degenerate valence top, and in our tests on nine cubic crystals made the holes' density-of-states mass 1.8 times lighter.", "Coordinates of k are in the reciprocal axes of the conventional cell.", "The remaining notes are on the crystal's structure and ground state.", "Nd is calculated as trivalent, with its 4f electrons held in the core, so their moment and levels are left out. Its PAW file is pslibrary's, regenerated with an added f projector that was set by agreement with VASP.", "The ground state's values with spin–orbit coupling are our DFT code's without it, plus the changes that VASP finds in r²SCAN, since our DFT code can't add it with our PAW files that hold 4f electrons in the core."], "caution": "The crystal's structure or ground state is in some doubt; see the notes after the results.", "structure": {"cell": {"a": 9.748}, "sites": [["Nd", "12a", 0.375, 0, 0.25], ["Cu", "12b", 0.875, 0, 0.25], ["Sb", "16c", 0.0784, 0.0784, 0.0784]], "relaxed_in": "r²SCAN", "starting_structure": "a calculated one from the Materials Project"}, "values": {"electron_mass_mₑ": 0.25, "electron_density_of_states_mass_mₑ": 0.38, "effective_density_of_conduction_states_at_300_K_per_cm3": 6e+18, "conduction_bottom_at": "Γ", "distance_to_the_next_conduction_band_eV": 0.0, "hole_mass_mₑ": 0.84, "hole_density_of_states_mass_mₑ": 3.7, "effective_density_of_valence_states_at_300_K_per_cm3": 1.8e+20, "valence_top_at": "near k = (0.24, 0.05, 0)", "distance_to_the_next_valence_band_eV": 0.0}, "ground_state": {"method": "r²SCAN", "program": "our DFT code", "energy_above_hull_meV_per_atom": 0, "magnetic_order_without_4f_moments": "none"}, "notes_on_the_results": {"notes": ["Two bands meet at the conduction bottom.", "Two bands meet at the valence top.", "The remaining notes are on the crystal's structure and ground state.", "The ground state's band edges weren't searched for again with spin–orbit coupling, so its gap with that may be too wide.", "Without spin–orbit coupling, a narrow gap in r²SCAN of a compound of Sb, Te, Hg or Tl can be too wide as well as too narrow."]}, "run_times": {"this_property": ["Our DFT code, r²SCAN single point with band energies, 2 runs (20 atoms, 4×4×4 k-mesh): 19 s (bands at 1 k-point) and 32 s (bands at 10 k-points) on 4 vCPUs (AMD EPYC).", "Our DFT code, r²SCAN single point with band energies, 5 runs (20 atoms, 4×4×4 k-mesh): from 65 s (bands at 59 k-points) to 1.8 min (bands at 320 k-points) on 16 vCPUs (AMD EPYC), summing to 7.5 min.", "BoltzTraP2, band interpolation and Boltzmann transport (20 atoms, 5 bands, 302 irreducible k-points): 5 s on 4 vCPUs (AMD EPYC).", "Together these used 2.1 vCPU-hours."]}}